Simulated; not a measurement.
{"formula": "(ClF)(Cl2)2", "space_group": "Cm", "property": "effective masses", "method": {"name": "r²SCAN+rVV10 without spin–orbit coupling or phonons, as the bare bands' conductivity masses, averaged over each edge's carriers at 300 K", "program": "The DFT code and BoltzTraP2 26.3.1"}, "notes": ["A carrier's mass is the harmonic mean over directions.", "The distance to the next band is the least at one k-point, among the states within 0.1 eV of the edge.", "A density-of-states mass gives the effective density of states at 300 K, and can lie under the conductivity mass where a band isn't parabolic.", "Coordinates of k are in the reciprocal axes of the conventional cell.", "The remaining notes are on the crystal's structure and ground state.", "In a crystal of molecules, the gap in r²SCAN+rVV10 was typically 35 to 45% narrower than by G₀W₀ in our tests."], "structure": {"cell": {"a": 5.692, "b": 6.673, "c": 8.481, "beta": 104.45}, "sites": [["Cl", "2a", 0, 0, 0], ["Cl", "2a", 0.0063, 0, 0.4862], ["Cl", "2a", 0.2955, 0, 0.6773], ["Cl", "2a", 0.3388, 0, 0.2706], ["Cl", "2a", 0.6218, 0, 0.1628], ["F", "2a", 0.7916, 0, 0.8204]], "relaxed_in": "r²SCAN+rVV10", "starting_structure": "a calculated one from the Alexandria database"}, "values": {"electron_mass_mₑ": 7.8, "electron_masses_by_direction_mₑ": {"at 21° from [10−1]": 5.4, "along [101]": 9.1, "along b": 11}, "electron_density_of_states_mass_mₑ": 5.3, "effective_density_of_conduction_states_at_300_K_per_cm3": 3e+20, "conduction_bottom_at": "zone-boundary point k = (0, 0, 0.5)", "distance_to_the_next_conduction_band_eV": 0.21, "hole_mass_mₑ": 3.9, "hole_masses_by_direction_mₑ": {"along b": 2.0, "at 5° from the normal to the ab plane": 5.6, "at 5° from a": 9.2}, "hole_density_of_states_mass_mₑ": 6.4, "effective_density_of_valence_states_at_300_K_per_cm3": 4.1e+20, "valence_top_at": "near k = (0.76, 0, 0.03)", "distance_to_the_next_valence_band_eV": 0.12}, "ground_state": {"method": "r²SCAN+rVV10", "program": "dft", "energy_above_hull_meV_per_atom": 50, "magnetic_order": "none"}, "notes_on_the_results": {"on_the_method": {"known_error": "We have no test on crystals of molecules or on bands as narrow as its electrons' and holes', whose masses depend strongly on the functional, and whose real carriers often hop as small polarons."}}, "run_times": {"this_property": ["r²SCAN+rVV10 single point with band energies, 3 runs (6 atoms, 60 k-points): from 7 s (bands at 1 k-point) to 17 s (bands at 102 k-points) on 4 vCPUs (Intel Xeon), summing to 34 s.", "r²SCAN+rVV10 single point with band energies, 3 runs (6 atoms, 60 k-points): from 10 s (bands at 294 k-points) to 24 s (bands at 320 k-points) on 16 vCPUs (Intel Xeon), summing to 52 s.", "BoltzTraP2, band interpolation and Boltzmann transport (6 atoms, 5 bands, 385 irreducible k-points): 4 s on 4 vCPUs (AMD EPYC).", "Together these used 16 vCPU-minutes."]}}